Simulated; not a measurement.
{"material": "amorphous SiO₂/largely crystalline HfO₂ with an oxide layer of 75% Sc and 25% In", "family": "dipole layers between amorphous silica and largely crystalline hafnia", "design": {"dopant": "Sc", "codopant": "In", "share": 25}, "added_cations_1e14_per_cm2": {"In": 1.81, "Sc": 5.44}, "method": "Learned potentials made this structure. NEP89 quenched the two films, and PET-MAD relaxed them, and then, with every mass set to 25 u, melted the middle of the stack at 5000 K, held it at 3200 K for 4.5 ps, cooled it to 1400 K in 9 ps and then to 100 K, and relaxed it. r²SCAN at 500 eV (PAW, Γ point, dipole correction) then relaxed it for up to 12 steps, towards 0.12 eV/Å. Atoms tagged 0 stayed where the potentials put them, and those tagged 2 moved as one body. The undoped stacks' and crystalline oxides' values were calculated beforehand in the DFT code, with the same PAW files. A threshold shift is the vacuum step of a blank, which is the same stack with a layer of HfO₂, less this stack's.", "check_against_measurements": "This method missed its check: for six elements, differences between mean shifts were 0.32 V off, where 0.25 was allowed and predicting no change gives 0.44. That supports a large change's direction, and not its size. The other quantities are unchecked. No measured shift was compared for In. Measured with Sc alone, in other stacks: −0.05 V for a whole film of its oxide, with fixed charge taken out (Adachi et al., ECS Transactions 11(4), 157, 2007).", "limits": "There is no silicon channel, gate metal or fixed charge, and the layer was put at the interface by hand. The potentials have no explicit long-range electrostatics. PET-MAD's energies favour large dipoles more than r²SCAN's do, so it probably exaggerates differences between layers. The slab's free faces can set its gap. The melt's height is fixed by an assumed volume for each oxide, which the added thickness mostly repeats.", "note": "This is one small glass. Its step scatters from glass to glass by 0.6 to 1.2 V, depending on the layer, so only the mean of many is a prediction. A state's shares are as the DFT code divides it among the atoms, and another division would give other shares.", "zero_of_the_shifts": "The blank only adds HfO₂ to HfO₂, which should shift nothing, yet its vacuum step lies 0.26 ± 0.05 V from that of the stack with no layer, for an unknown cause. So the zero of these shifts is unsure by about that much, and those from the blank were mostly more negative than the measured ones. This layer's mean shift is negative from the blank and positive from the stack with no layer, so the calculation doesn't show which way it moves a threshold.", "threshold_shift_of_all_cells_V": {"mean": -0.006, "standard_error": 0.071, "cells": 124, "mean_from_the_stack_with_no_layer": 0.261}, "r2SCAN": {"vacuum_step_hafnia_less_silica_eV": -1.733, "slab_gap_eV": 3.831, "highest_filled_state_shares": {"Si": 0.04, "O": 0.95, "Hf": 0.0, "Sc": 0.01, "In": 0.0}, "lowest_empty_state_shares": {"Si": 0.01, "O": 0.49, "Hf": 0.12, "Sc": 0.14, "In": 0.23}, "threshold_shift_V": -0.133, "largest_force_left_eV_per_angstrom": 0.091, "dopants": {"In": {"effective_coordination_number": 5.59, "oxygen_bond_angstrom": 2.167, "share_of_its_oxygens_on_Si": 0.36, "share_of_its_oxygens_on_Hf": 0.82}, "Sc": {"effective_coordination_number": 4.8, "oxygen_bond_angstrom": 2.084, "share_of_its_oxygens_on_Si": 0.63, "share_of_its_oxygens_on_Hf": 0.56}}, "Si_O_Si_bridges": 39, "oxygens_on_one_Si": 18, "O_O_bonds": 0}, "structure_from_the_learned_potentials": {"cell_angstrom": [10.5, 10.5, 29.0], "elements": "Si O O O O Si O Si O O O O O O O O Si O O O O Si Si O Si Si Si Si O O O O O O O O O Si O O O Si Si O O O Si O Si Si Si Si O O Si O O O O O O O Si Si O O Si Si O Si O O O O O O O Hf O O O O O O Hf Hf Hf Hf Hf Hf Hf O O Hf Hf Hf Hf Hf Hf Hf Hf Hf Hf O O O O O Hf O O O Hf O O Hf O O O O O O O O O O O O O Hf O O Hf O O O O O Hf O O O O O Sc O O O Sc O In Sc Sc In O O O O O O Sc O Sc O", "tags": "00000110011001011111111110001000100000011011111001110100100101001111111022111212111212111222212111111221221221112122111222122212221122221112211211111111111111111111", "positions_angstrom": [[9.438, 1.567, 7.444], [3.667, 6.087, 7.603], [10.252, 8.343, 5.823], [7.912, 2.169, 7.597], [0.241, 3.894, 8.725], [1.553, 5.636, 12.201], [7.446, 7.23, 10.209], [0.986, 3.529, 7.352], [6.335, 0.138, 7.358], [6.175, 2.432, 11.911], [3.987, 3.246, 10.643], [3.45, 8.221, 9.127], [4.907, 9.695, 5.466], [1.531, 2.162, 10.624], [9.073, 8.654, 8.323], [10.252, 4.574, 15.565], [9.85, 4.658, 14.003], [7.009, 8.158, 14.44], [9.115, 4.205, 10.792], [8.264, 0.039, 14.972], [3.112, 1.824, 12.725], [6.268, 6.214, 10.709], [7.364, 9.631, 13.845], [9.81, 3.294, 13.216], [10.154, 4.96, 9.836], [6.342, 1.71, 7.714], [2.511, 9.424, 8.536], [1.383, 8.343, 6.027], [3.761, 0.746, 14.833], [2.467, 2.821, 7.474], [5.47, 8.047, 7.407], [5.261, 2.635, 6.897], [8.227, 9.59, 12.479], [9.355, 0.16, 6.663], [1.267, 4.969, 6.678], [10.402, 2.577, 6.588], [9.43, 6.233, 9.063], [3.481, 10.419, 5.878], [10.253, 1.352, 8.838], [1.765, 10.271, 9.663], [5.17, 6.357, 9.56], [2.72, 5.62, 6.357], [7.686, 1.571, 15.429], [6.453, 4.54, 10.675], [5.978, 2.149, 9.27], [2.696, 6.643, 12.686], [2.674, 2.849, 11.52], [7.583, 8.795, 6.078], [6.082, 9.27, 6.543], [5.609, 3.09, 10.542], [2.835, 2.001, 14.356], [8.9, 7.635, 9.594], [2.229, 6.995, 5.593], [2.118, 4.117, 12.337], [9.071, 9.065, 6.734], [2.196, 9.582, 5.308], [2.058, 4.016, 16.778], [1.453, 8.596, 7.633], [3.56, 4.339, 5.69], [5.791, 6.629, 12.166], [3.37, 10.364, 7.519], [0.87, 5.672, 10.727], [4.518, 7.212, 8.416], [3.714, 2.834, 6.377], [10.294, 0.282, 11.322], [1.767, 6.439, 15.872], [9.762, 9.378, 11.986], [0.945, 5.149, 16.473], [0.348, 5.836, 13.376], [0.67, 0.895, 10.099], [6.019, 10.432, 13.591], [3.457, 1.497, 5.447], [0.339, 9.756, 21.665], [3.843, 1.982, 21.874], [3.698, 0.812, 17.69], [0.429, 0.827, 17.677], [3.866, 8.696, 17.852], [7.342, 0.51, 23.254], [5.588, 3.335, 20.022], [7.338, 9.756, 21.667], [4.038, 8.367, 14.928], [5.673, 5.903, 19.699], [2.054, 0.667, 19.65], [5.59, 6.917, 23.685], [7.403, 9.914, 19.557], [3.841, 0.508, 23.253], [9.07, 2.071, 18.372], [5.71, 1.957, 18.139], [3.329, 9.722, 16.022], [2.09, 8.347, 22.15], [9.091, 3.1, 22.17], [9.089, 4.474, 23.639], [2.092, 1.66, 23.689], [7.412, 6.45, 15.3], [5.59, 8.347, 22.15], [0.365, 9.9, 19.513], [2.114, 2.217, 18.239], [7.314, 4.656, 19.574], [5.605, 7.365, 18.311], [3.891, 4.701, 19.557], [3.77, 10.023, 19.518], [7.34, 5.766, 23.264], [3.84, 5.767, 23.264], [7.446, 0.793, 18.098], [9.09, 6.916, 23.685], [5.589, 9.721, 23.617], [5.522, 8.583, 19.974], [2.088, 4.474, 23.638], [5.591, 3.099, 22.17], [4.153, 3.381, 17.926], [6.178, 1.642, 16.071], [2.156, 8.636, 19.999], [0.34, 5.766, 23.263], [2.07, 5.761, 19.723], [3.838, 4.507, 21.685], [0.341, 0.51, 23.253], [0.28, 3.239, 18.346], [9.02, 1.996, 16.252], [5.506, 0.594, 19.633], [0.339, 4.508, 21.683], [5.59, 4.475, 23.638], [7.341, 4.508, 21.684], [7.34, 3.327, 18.081], [0.34, 1.985, 21.874], [9.093, 9.719, 23.618], [2.089, 6.916, 23.683], [7.393, 2.434, 14.09], [3.84, 7.23, 21.868], [0.339, 7.23, 21.866], [9.09, 8.346, 22.15], [9.08, 8.617, 19.982], [8.96, 5.876, 19.499], [2.092, 3.099, 22.17], [9.091, 1.659, 23.692], [7.34, 7.23, 21.867], [7.342, 1.984, 21.875], [0.336, 8.489, 18.066], [9.003, 3.377, 20.075], [0.218, 4.782, 19.612], [5.593, 1.659, 23.692], [2.091, 9.721, 23.618], [1.386, 9.466, 15.684], [9.237, 0.62, 19.768], [3.836, 9.755, 21.665], [0.054, 0.6, 15.7], [7.065, 6.186, 17.318], [7.287, 8.555, 18.065], [5.382, 5.806, 15.039], [8.039, 3.536, 12.315], [9.77, 8.277, 10.797], [3.994, 4.708, 16.156], [9.076, 7.394, 18.062], [4.469, 6.994, 13.576], [2.083, 7.283, 18.263], [3.939, 6.078, 17.849], [0.289, 5.838, 17.802], [1.371, 1.839, 14.967], [8.286, 5.22, 13.904], [0.086, 8.921, 13.29], [9.26, 7.287, 15.846], [5.468, 1.754, 13.765], [3.852, 3.24, 14.671], [0.478, 7.751, 14.82], [2.323, 3.273, 19.944]]}, "structure_after_r2SCAN": {"cell_angstrom": [10.5, 10.5, 29.0], "elements": "Si O O O O Si O Si O O O O O O O O Si O O O O Si Si O Si Si Si Si O O O O O O O O O Si O O O Si Si O O O Si O Si Si Si Si O O Si O O O O O O O Si Si O O Si Si O Si O O O O O O O Hf O O O O O O Hf Hf Hf Hf Hf Hf Hf O O Hf Hf Hf Hf Hf Hf Hf Hf Hf Hf O O O O O Hf O O O Hf O O Hf O O O O O O O O O O O O O Hf O O Hf O O O O O Hf O O O O O Sc O O O Sc O In Sc Sc In O O O O O O Sc O Sc O", "tags": "00000110011001011111111110001000100000011011111001110100100101001111111022111212111212111222212111111221221221112122111222122212221122221112211211111111111111111111", "positions_angstrom": [[9.438, 1.567, 7.444], [3.667, 6.087, 7.603], [10.252, 8.343, 5.823], [7.912, 2.169, 7.597], [0.241, 3.894, 8.725], [1.691, 5.592, 12.061], [7.529, 7.244, 10.245], [0.986, 3.529, 7.352], [6.335, 0.138, 7.358], [6.307, 2.473, 11.854], [4.086, 3.197, 10.568], [3.45, 8.221, 9.127], [4.907, 9.695, 5.466], [1.567, 2.25, 10.473], [9.073, 8.654, 8.323], [10.669, 4.219, 15.32], [10.144, 4.368, 13.814], [7.347, 7.835, 14.214], [9.198, 4.268, 10.8], [8.49, -0.347, 14.864], [3.047, 1.638, 12.498], [6.394, 6.112, 10.597], [7.569, 9.347, 13.7], [10.164, 3.041, 12.97], [10.212, 4.991, 9.798], [6.342, 1.71, 7.714], [2.511, 9.424, 8.536], [1.383, 8.343, 6.027], [4.04, 0.468, 14.512], [2.467, 2.821, 7.474], [5.47, 8.047, 7.407], [5.261, 2.635, 6.897], [8.383, 9.465, 12.316], [9.355, 0.16, 6.663], [1.267, 4.969, 6.678], [10.402, 2.577, 6.588], [9.43, 6.233, 9.063], [3.481, 10.419, 5.878], [10.253, 1.352, 8.838], [1.799, 10.292, 9.661], [5.214, 6.44, 9.581], [2.72, 5.62, 6.357], [8.046, 1.225, 15.218], [6.532, 4.476, 10.314], [6.002, 2.004, 9.278], [2.716, 6.688, 12.627], [2.754, 2.804, 11.4], [7.583, 8.795, 6.078], [6.082, 9.27, 6.543], [5.704, 3.063, 10.463], [3.089, 1.725, 14.127], [8.97, 7.652, 9.6], [2.229, 6.995, 5.593], [2.344, 4.119, 12.244], [9.071, 9.065, 6.734], [2.196, 9.582, 5.308], [2.482, 3.73, 16.527], [1.453, 8.596, 7.633], [3.56, 4.339, 5.69], [5.954, 6.293, 12.113], [3.37, 10.364, 7.519], [1.009, 5.649, 10.601], [4.518, 7.212, 8.416], [3.714, 2.834, 6.377], [10.388, 0.316, 11.309], [2.145, 6.14, 15.556], [9.942, 9.362, 11.921], [1.365, 4.842, 16.181], [0.455, 5.691, 13.2], [0.722, 0.935, 10.061], [6.221, 10.145, 13.477], [3.457, 1.497, 5.447], [0.763, 9.359, 21.35], [4.268, 1.585, 21.559], [4.097, 0.453, 17.388], [0.764, 0.415, 17.416], [4.29, 8.347, 17.567], [7.766, 0.112, 22.939], [6.018, 2.942, 19.711], [7.762, 9.358, 21.352], [4.518, 8.11, 14.743], [6.077, 5.517, 19.42], [2.454, 0.293, 19.334], [6.014, 6.519, 23.37], [7.808, 9.54, 19.24], [4.266, 0.111, 22.938], [9.482, 1.686, 18.082], [6.125, 1.629, 17.92], [3.724, 9.462, 15.771], [2.514, 7.95, 21.835], [9.515, 2.703, 21.855], [9.513, 4.077, 23.324], [2.516, 1.262, 23.374], [7.742, 6.15, 15.092], [6.015, 7.949, 21.835], [0.758, 9.53, 19.194], [2.476, 1.831, 17.914], [7.745, 4.312, 19.262], [6.002, 6.994, 18.044], [4.288, 4.335, 19.268], [4.174, 9.655, 19.225], [7.764, 5.369, 22.949], [4.264, 5.37, 22.949], [7.837, 0.428, 17.783], [9.514, 6.518, 23.37], [6.013, 9.324, 23.302], [5.939, 8.197, 19.681], [2.512, 4.077, 23.324], [6.016, 2.701, 21.856], [4.562, 3.015, 17.642], [6.528, 1.44, 15.817], [2.572, 8.26, 19.69], [0.764, 5.368, 22.948], [2.486, 5.39, 19.436], [4.263, 4.109, 21.37], [0.765, 0.112, 22.938], [0.684, 2.864, 18.014], [9.415, 1.652, 15.966], [5.916, 0.207, 19.35], [0.764, 4.11, 21.368], [6.014, 4.077, 23.323], [7.765, 4.111, 21.369], [7.77, 2.964, 17.797], [0.765, 1.588, 21.559], [9.517, 9.322, 23.303], [2.513, 6.518, 23.368], [7.803, 1.983, 13.812], [4.265, 6.833, 21.553], [0.764, 6.832, 21.551], [9.515, 7.948, 21.835], [9.491, 8.231, 19.66], [9.398, 5.498, 19.216], [2.516, 2.701, 21.855], [9.516, 1.261, 23.377], [7.764, 6.832, 21.552], [7.767, 1.587, 21.56], [0.747, 8.114, 17.762], [9.434, 2.998, 19.765], [0.651, 4.391, 19.304], [6.018, 1.262, 23.377], [2.516, 9.324, 23.303], [1.808, 9.123, 15.446], [9.618, 0.238, 19.488], [4.26, 9.358, 21.35], [0.402, 0.179, 15.39], [7.483, 5.789, 17.1], [7.681, 8.187, 17.755], [5.707, 5.523, 14.865], [8.314, 3.253, 12.207], [9.973, 8.252, 10.734], [4.42, 4.321, 15.925], [9.49, 7.018, 17.78], [4.616, 6.677, 13.462], [2.504, 6.926, 17.956], [4.336, 5.73, 17.594], [0.715, 5.496, 17.527], [1.72, 1.548, 14.94], [8.543, 4.806, 13.805], [0.256, 8.98, 13.273], [9.633, 6.94, 15.58], [5.796, 1.515, 13.645], [4.175, 2.933, 14.375], [0.835, 7.475, 14.53], [2.714, 2.89, 19.622]]}, "run_times": ["melt and quench of 2 cells with the learned potential PET-MAD, 64 runs (164 atoms): 2,433 to 5,319 s each on 4 vCPUs (AMD EPYC, Intel Xeon).", "r²SCAN relaxation, 126 runs (164 atoms): 102 to 1,076 s each on 16 vCPUs (AMD EPYC, Intel Xeon).", "HSE06 single point, 4 runs (164 atoms): 652 to 1,494 s each on 16 vCPUs (AMD EPYC, Intel Xeon)."]}